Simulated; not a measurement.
{"property": "core-level binding energies and their shifts (XPS)", "surface": "amorphous SiO₂ with 4.1 OH per nm²", "species": "What this step leaves on the surface.", "step": "Later ligand exchange, on amorphous SiO₂ with 4.1 OH per nm²: first Zr(NEtMe)₄ binds at O–H and loses NEtMe as HNEtMe; and in this step the grafted group loses NEtMe as HNEtMe to another O–H", "equation": "O–H* + O–Zr(NEtMe)₃* → (O)₂Zr(NEtMe)₂* + HNEtMe", "notation": "A star marks what is bound to the surface. The atoms before a grafted atom count the surface's hydrogens that its ligands have taken, and it may be bonded to more. NEtMe is ethylmethylamido.", "molecules": ["Zr(NEtMe)₄, tetrakis(ethylmethylamido)zirconium (TEMAZ)", "HNEtMe, ethylmethylamine"], "series": ["Core levels after a step on several surfaces: first Zr(NEtMe)₄ binds at X–H and loses NEtMe as HNEtMe; and in this step the grafted group loses NEtMe as HNEtMe to another X–H, changing the surface", "Core levels after a step on amorphous SiO₂ with 4.1 OH per nm²: first M(NEtMe)₄ binds at O–H and loses NEtMe as HNEtMe; and in this step the grafted group loses NEtMe as HNEtMe to another O–H, changing the central atom M", "Core levels after a step on amorphous SiO₂ with 4.1 OH per nm²: first ZrL₄ binds at O–H and loses L as HL; and in this step the grafted group loses L as HL to another O–H, changing the ligand L", "Core levels after a step on amorphous SiO₂ with 4.1 OH per nm²: Zr(NEtMe)₄ loses one NEtMe after another, the first as it arrives from the gas, changing the number of ligands already lost"], "slab": "The slab was cut from a glass that the learned potential PET-MAD-S 1.6 quenched from the melt, and that r²SCAN+rVV10 relaxed to zero stress. Its lower part is held, and the cut bonds there are capped with H or OH. That potential chose which silanols to condense, and annealed the top, and r²SCAN+rVV10 then chose among several forms. Here its cell has 60 O, 29 Si, 26 H, Zr, 6 C and 2 N in all, on 1.45 nm², which makes 0.69 of the added species per nm². This is one patch of 1.5 nm² of one glass, whose sites differ from each other and from other patches'. It has strained small rings, and hollows about 5 Å deep. The clean face is metastable, as a rearranged form of a slab of 101 atoms lies about 1.6 eV lower in r²SCAN+rVV10.", "definition": "A binding energy is the energy that takes one electron out of that atom's core shell, with the other electrons relaxed and the nuclei held, as in the main line of an X-ray photoelectron spectrum (XPS). It counts from the clean face's vacuum level, with the substrate's own lines held where they are on the clean face, as spectra are aligned in practice. A measured spectrum counts from the sample's Fermi level, and so lies several eV lower, so it's the distances between the lines here, the substrate's included, that compare with one. A shift is this line less the other, so that a positive one is a higher binding energy. Its initial-state part is the change in the depth of the shell's Kohn–Sham level without a hole, and its final-state part is the rest, which is negative where the hole is better screened. Satellites, multiplets and vibrations are left out.", "method": "Plane-wave PAW DFT in VASP 6.6.1, in r²SCAN, HSE06 and PBEsol, all on that one structure, with a cutoff of 450 eV, real-space projectors, Gaussian smearing of 0.05 eV, the Γ point, and the Coulomb kernel cut off across the vacuum. The PAW files are O, Si_GW, H, Zr_sv, C and N_GW. Each energy is the difference of two self-consistent total energies, with and without the hole (ΔSCF). The hole is spherical and has no spin, and the rest of the core is frozen. The runs have no spin. The electron leaves the slab. Our own classical correction turns the thin slab, with a hole in every cell, into a thick solid with one hole. It treats the hole as a charge in a layered dielectric (after Komsa and Pasquarello, Phys. Rev. Lett. 110, 095505, 2013), whose permittivity is the slab's own answer to a field in r²SCAN. With a hole the bands' fillings are held, with few or no empty bands, so VASP's warnings of too few bands and of their order are expected. The energy is minimised until a step gains under 3 meV, or for at most 16 steps (twice, if those still gain over 30), in PBEsol from the ground state's orbitals, and then in each other functional from the last one's. That aims at the state which grows out of the ground state, though where the hole pulls an empty level down, electrons can drift into it. Charges are Bader's, from critic2, and count the hole's own. They're only a rough guide to a shift, since a hole makes its atom's basin swell, and the border between two atoms of one element moves easily. So a species' gain of Bader electrons overstates what the hole draws from the slab, most of all where its atom is bonded to the surface. A bond here is a distance within about 0.4 Å of the sum of two covalent radii.", "scale": "The calculation gives only differences, so each functional is made to match one measured line of each element, which no shift depends on: Zr 3d5/2 at 178.8 eV from the Fermi level in zirconium (as given by the X-Ray Data Booklet), with HSE06 made to match r²SCAN on ZrCl4 gas instead; N 1s at 405.52 eV in NH3 gas (as given by Jana and Herbert, 2023); C 1s at 290.84 eV in CH4 gas (as given by Wang and Chong, 2025); O 1s at 539.9 eV in H2O gas (as given by Ozaki et al., 2016); Si 2p3/2 at 107.1 eV in SiH4 gas (our estimate from the 107.3 eV that Ozaki et al., 2016 give for Si 2p, which we take for the doublet's centre). ", "known_errors": "Our lab check was on OH, water and small molecules on oxides, half of them on TiO₂. r²SCAN missed 14 measured shifts between two lines of one element in one sample by 0.30 eV on average, or 11% of their mean size (HSE06 by 0.31 eV and PBEsol by 0.29 eV), and by 1.1 at most, and had the right sign in 14 of the 14 of 0.2 eV or more. It missed 4 distances between lines of unlike elements by 0.34 eV on average, or 0.16% (HSE06 by 0.26 eV and PBEsol by 0.53 eV), and by 0.5 at most. That met our own marks. It had no case like this one, with such a species on this sort of substrate, so these values' errors may be larger. A transition metal's own line in a compound is less sure: r²SCAN missed 6 measured shifts of Ti, Cr, Fe and Co between gases by 0.45 eV on average, or 18% (HSE06 by 0.30 eV). The scale of Zr is set in a metallic crystal, and carries over to other materials less well. On such scales r²SCAN's binding energies of gases were off from measurements by -0.1 to +0.1 eV for Sn, -1.2 to -0.3 eV for Ti, -1.1 to -0.3 eV for Cr, +0.3 to +0.4 eV for Fe and +0.2 to +0.9 eV for Co (at most 0.3%), and no other element was tested. A distance between such a line and another element's has that error too, and shifts between like compounds should be surer. On the molecules by which we chose the PAW files, r²SCAN's shifts differed on average from those of all-electron PySCF, whose whole core relaxes, by 0.05 eV for Zr (2%; 4 molecules; 0.05 eV in the final-state part alone), 0.04 eV for N (1%; 8 molecules; 0.02 eV in the final-state part alone), 0.05 eV for C (1%; 10 molecules; 0.03 eV in the final-state part alone), 0.03 eV for O (2%; 8 molecules; 0.05 eV in the final-state part alone) and 0.18 eV for Si (7%; 6 molecules; 0.11 eV in the final-state part alone). In tests on a few insulators and semiconductors, a line moved by 0.03 eV on average and 0.16 at most with the holes twice as far apart, at the same coverage (21 holes, in PBEsol); by 0.03 eV on average and 0.10 at most with a thicker slab (9 holes, in PBEsol); by 0.01 eV on average and 0.08 at most with a finer k-mesh (15 holes, in PBEsol); by 0.03 eV on average and 0.13 at most with a cutoff of 600 eV and exact projectors (9 holes, in r²SCAN). Between our thin slabs of one compound, the distance of the substrate's own lines from each other varies by up to about 0.4 eV (0.7 in SrTiO₃). No shift of a surface species from a free molecule was checked against measurements, and such a one also has the error of the face's vacuum level. The lines are for this coverage, and include the field of the species in the other cells. In three PBEsol tests outside metals, a quarter of the coverage moved a line by 0.14 to 0.37 eV, or 14 to 27% of the species' change to the vacuum level. A line also depends on its structure: bonds 0.02 Å shorter moved one molecule's Hf 4f by 0.22 eV.", "substrate": {"about": "Its own lines are of a hole on one atom near the clean slab's middle, which is only 5 Å under its outermost atoms, moved by their initial-state shifts to the mean of that element's atoms there.", "binding_energy_eV": {"Si 2p3/2": {"r²SCAN": 108.86, "HSE06": 108.91, "PBEsol": 108.59}, "O 1s": {"r²SCAN": 538.2, "HSE06": 538.17, "PBEsol": 538.16}}, "standard_deviation_of_those_atoms'_levels_in_r²SCAN_eV": {"Si": 0.18, "O": 0.16}, "electronic_permittivity_in_the_slab's_middle_in_r²SCAN": 2.3, "change_of_the_vacuum_level_from_the_clean_face's_in_r²SCAN_eV": -0.34}, "lines": [{"line": "Zr 3d5/2", "atom": "Zr1", "which_is": "Zr in C6H16N2Zr, bonded to 2 N, and to 2 O of the surface", "atoms_like_it_with_itself": 1, "bond_lengths_ang": {"N": [2.0, 2.01], "surface O": [2.03, 2.07]}, "height_over_the_clean_face's_outermost_heavy_atom_ang": 0.1, "binding_energy_eV": {"r²SCAN": 186.67, "HSE06": 186.68, "PBEsol": 186.35}, "shifts": [{"from": "free Zr(NEtMe)4's Zr bonded to 4 N", "eV": {"r²SCAN": 1.52, "HSE06": 1.53, "PBEsol": 1.48}, "initial-state_part_in_r²SCAN_eV": 1.79, "final-state_part_in_r²SCAN_eV": -0.27}], "in_r²SCAN": {"bader_charge_without_and_with_the_hole_e": [2.44, 2.4], "species'_gain_of_bader_electrons_with_the_hole": 0.3, "correction_for_the_hole's_images_already_included_eV": 2.43}}, {"line": "N 1s", "atom": "N2", "which_is": "N in C6H16N2Zr, bonded to 2 C and Zr", "atoms_like_it_with_itself": 2, "bond_lengths_ang": {"C": [1.44, 1.46], "Zr": [2.0]}, "height_over_the_clean_face's_outermost_heavy_atom_ang": 2.0, "binding_energy_eV": {"r²SCAN": 403.27, "HSE06": 403.32, "PBEsol": 403.42}, "shifts": [{"from": "free Zr(NEtMe)4's N bonded to 2 C and Zr", "eV": {"r²SCAN": 0.62, "HSE06": 0.65, "PBEsol": 0.59}, "initial-state_part_in_r²SCAN_eV": 1.08, "final-state_part_in_r²SCAN_eV": -0.46}], "in_r²SCAN": {"bader_charge_without_and_with_the_hole_e": [-1.28, -1.2], "species'_gain_of_bader_electrons_with_the_hole": 0.15, "range_of_the_like_atoms'_initial-state_shifts_from_this_one_eV": [0.0, 0.16], "correction_for_the_hole's_images_already_included_eV": 2.53}}, {"line": "C 1s", "atom": "C3", "which_is": "C in C6H16N2Zr, bonded to 3 H and N", "atoms_like_it_with_itself": 2, "bond_lengths_ang": {"H": [1.09, 1.09, 1.1], "N": [1.45]}, "height_over_the_clean_face's_outermost_heavy_atom_ang": -0.5, "binding_energy_eV": {"r²SCAN": 290.8, "HSE06": 290.82, "PBEsol": 290.74}, "shifts": [{"from": "free Zr(NEtMe)4's C bonded to 3 H and N (the mean of 4 such atoms, at 290.77 eV in r²SCAN, which lie from 290.72 to 290.89)", "eV": {"r²SCAN": 0.03, "HSE06": 0.02, "PBEsol": 0.0}, "initial-state_part_in_r²SCAN_eV": 0.55, "final-state_part_in_r²SCAN_eV": -0.52}], "in_r²SCAN": {"bader_charge_without_and_with_the_hole_e": [0.37, -0.76], "species'_gain_of_bader_electrons_with_the_hole": 0.08, "correction_for_the_hole's_images_already_included_eV": 2.35}}, {"line": "C 1s", "atom": "C4", "which_is": "C in C6H16N2Zr, bonded to 2 H, N and C", "atoms_like_it_with_itself": 2, "bond_lengths_ang": {"H": [1.1, 1.1], "N": [1.46], "C": [1.52]}, "height_over_the_clean_face's_outermost_heavy_atom_ang": -0.3, "binding_energy_eV": {"r²SCAN": 291.0, "HSE06": 291.03, "PBEsol": 290.98}, "shifts": [{"from": "free Zr(NEtMe)4's C bonded to 2 H, N and C", "eV": {"r²SCAN": 0.22, "HSE06": 0.21, "PBEsol": 0.19}, "initial-state_part_in_r²SCAN_eV": 0.84, "final-state_part_in_r²SCAN_eV": -0.62}], "in_r²SCAN": {"bader_charge_without_and_with_the_hole_e": [0.39, -0.74], "species'_gain_of_bader_electrons_with_the_hole": 0.09, "range_of_the_like_atoms'_initial-state_shifts_from_this_one_eV": [0.0, 0.28], "correction_for_the_hole's_images_already_included_eV": 2.37}}, {"line": "C 1s", "atom": "C5", "which_is": "C in C6H16N2Zr, bonded to 3 H and C", "atoms_like_it_with_itself": 2, "bond_lengths_ang": {"H": [1.09, 1.09, 1.09], "C": [1.52]}, "height_over_the_clean_face's_outermost_heavy_atom_ang": 0.7, "binding_energy_eV": {"r²SCAN": 290.04, "HSE06": 290.06, "PBEsol": 290.04}, "shifts": [{"from": "free Zr(NEtMe)4's C bonded to 3 H and C", "eV": {"r²SCAN": -0.05, "HSE06": -0.04, "PBEsol": -0.05}, "initial-state_part_in_r²SCAN_eV": 0.48, "final-state_part_in_r²SCAN_eV": -0.53}], "in_r²SCAN": {"bader_charge_without_and_with_the_hole_e": [-0.01, -1.11], "species'_gain_of_bader_electrons_with_the_hole": 0.07, "range_of_the_like_atoms'_initial-state_shifts_from_this_one_eV": [0.0, 0.11], "correction_for_the_hole's_images_already_included_eV": 2.44}}, {"line": "O 1s", "atom": "O6", "which_is": "surface O bonded to Si, and to Zr of the species", "atoms_like_it_with_itself": 2, "bond_lengths_ang": {"Si": [1.6], "species Zr": [2.03]}, "height_over_the_clean_face's_outermost_heavy_atom_ang": -0.4, "binding_energy_eV": {"r²SCAN": 536.63, "HSE06": 536.64, "PBEsol": 536.67}, "shifts": [{"from": "the substrate's own line", "eV": {"r²SCAN": -1.58, "HSE06": -1.53, "PBEsol": -1.49}, "initial-state_part_in_r²SCAN_eV": -0.92, "final-state_part_in_r²SCAN_eV": -0.66}], "in_r²SCAN": {"bader_charge_without_and_with_the_hole_e": [-1.49, -0.85], "range_of_the_like_atoms'_initial-state_shifts_from_this_one_eV": [0.0, 0.34], "correction_for_the_hole's_images_already_included_eV": 2.34}}], "agreement_of_the_functionals": {"shifts_whose_sign_they_agree_on": 4, "shifts_whose_sign_they_disagree_on": 0, "other_shifts_within_0.1_eV_of_zero_in_one_or_more": 2, "their_mean_span": "0.04 eV, or 7% of the shifts' mean size"}, "clean_face's_top_atoms'_binding_energies_in_r²SCAN_eV": ["O bonded to H and Si, 0.0 Å deep: 537.80", "O bonded to H and Si, 0.4 Å deep: 538.92", "O bonded to 2 Si, 2.8 Å deep: 538.15"], "structure": {"about": "In Å, with z along the outward normal. The atoms with lines are numbered, and the rest of the species and the slab's nearest atoms follow.", "cell_ang": [[12.048, 0.0, 0.0], [-0.184, 12.041, 0.0], [0.0, 0.0, 25.0]], "atoms": ["Zr1 0.00 0.00 0.00", "N2 -0.29 0.10 1.98", "C3 2.79 -1.21 -0.61", "C4 2.73 1.22 -0.35", "C5 3.86 1.32 0.67", "O6 -0.77 -1.82 -0.47", "C -2.25 -1.17 2.91", "C -1.73 0.06 2.17", "C 0.49 0.23 3.19", "H -1.91 -1.18 3.94", "H -1.91 -2.08 2.41", "H -3.34 -1.17 2.91", "H -2.22 0.06 1.18", "H -2.08 0.98 2.66", "H 1.54 0.31 2.95", "H 0.36 -0.63 3.86", "H 0.19 1.13 3.75", "N 1.99 -0.04 -0.32", "H 4.33 2.30 0.61", "H 4.63 0.57 0.49", "H 3.48 1.18 1.68", "H 3.15 1.36 -1.36", "H 2.03 2.05 -0.19", "H 3.53 -1.41 0.18", "H 3.33 -1.09 -1.55", "H 2.15 -2.09 -0.69", "Si -1.66 -2.31 -1.71", "O -0.77 1.81 -0.65", "H -2.72 1.72 -0.37", "O -1.31 -1.24 -2.87", "O 1.77 1.38 -3.63", "O -3.25 -2.16 -1.40", "H -4.50 0.57 -0.18", "O -1.37 -3.85 -2.22", "O 1.99 -1.28 -4.03", "O -4.76 -0.37 -0.07", "O 2.99 -3.63 -2.97", "O -3.65 1.93 -0.59", "O 0.28 4.36 -0.81", "O 2.01 4.01 -2.62", "O -5.79 -2.41 -1.31", "Si -0.74 3.22 -1.44", "Si 1.23 2.93 -3.57", "Si 2.06 -2.92 -4.10"]}, "run_times": ["the ground state of a slab in VASP, in PBEsol and then r²SCAN and then HSE06, with its answer to a field (124 atoms): 1,142 s on 16 vCPUs (AMD EPYC).", "a core hole of a slab in VASP, in PBEsol and then r²SCAN and then HSE06, 6 runs (124 atoms): 510 to 1,099 s each on 16 vCPUs (AMD EPYC, Intel Xeon)."]}